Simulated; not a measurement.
{"formula": "CsAmCdPo3", "space_group": "Cmcm", "property": "magnetic ground state among collinear orders", "method": {"name": "r²SCAN+rVV10", "program": "dft", "known_error": "On compounds of Ce, Yb and the actinides in our tests, it told rightly whether a magnet has a net moment or is an antiferromagnet in 29 of 41, and gave moments to 30 of 43 that have no magnetic order."}, "notes": ["The moments are spins alone, and a site's is that within a sphere whose radius is about 0.4 of its atom's shortest bond.", "A label such as Po1 counts that element's sites, in the structure's order.", "The values with spin–orbit coupling rest on a further run, with no atom moved and the spins started along c. All the others leave it out.", "Nearly all the compounds of Am and Po from which the hull is built are copies of like elements' compounds, so a missing competing phase is likelier than usual.", "A partly filled 5f shell has several states in r²SCAN, and a calculation can end in one that is up to 0.1 eV per atom above the lowest, with another gap and another ranking of the magnetic orders. In our tests, r²SCAN's volumes for metals with moments on americium ran from 4 to 15% too large. In our tests against measurement, r²SCAN bound trivalent americium too weakly, by about 0.8 eV for each Am atom, and tetravalent by 0.4. So it can make americium divalent where it really isn't.", "The moments on americium are the spins alone, without the orbital moment. In trivalent americium, the usual kind, the orbital moment cancels the spin, so americium may really have no moment.", "DFT can miss strong correlation in the 5f bands of americium, so the real states at the Fermi level may be quite different.", "r²SCAN+rVV10 can give a metal moments that are too large, or that the real one lacks, and can choose the wrong order."], "caution": "Some of these results are doubtful; see the notes after them.", "values": {"magnetic_order": "antiferromagnetic", "kind_of_order_is_decided_in_this_method": false, "net_moment_μB_per_formula_unit": 0.0, "site_moments_μB": {"Am": [6.35, -6.35], "Po1": [0.08, -0.08], "Po2": [0.12, -0.12]}, "with_spin_orbit": {"sizes_of_spin_moments_μB": {"Am": 6.2}}, "without_it_on_the_same_k_points": {"sizes_of_spin_moments_μB": {"Am": 6.35}}, "list_of_orders": [{"order": "the ground state's order (spins opposed in none of the Am–Am pairs at 4.66 Å, none at 6.10 Å and all at 8.74 Å)", "energy_meV_per_magnetic_atom": -1.6}, {"order": "parallel spins", "energy_meV_per_magnetic_atom": 0}, {"order": "spins opposed in none of the Am–Am pairs at 4.66 Å, half at 6.10 Å and none at 8.74 Å", "energy_meV_per_magnetic_atom": 7.2}, {"order": "spins opposed in none of the Am–Am pairs at 4.66 Å, half at 6.10 Å and all at 8.74 Å", "energy_meV_per_magnetic_atom": 7.6}, {"order": "spins opposed in all of the Am–Am pairs at 4.66 Å, none at 6.10 Å and half at 8.74 Å", "energy_meV_per_magnetic_atom": 64}]}, "structure": {"cell": {"a": 4.662, "b": 16.841, "c": 12.205}, "sites": [["Cs", "4c", 0, 0.2505, 0.25], ["Am", "4a", 0, 0, 0], ["Cd", "4c", 0, 0.541, 0.25], ["Po", "4c", 0, 0.9328, 0.25], ["Po", "8f", 0, 0.3698, 0.5471]], "relaxed_in": "r²SCAN+rVV10", "starting_structure": "a guess, made by putting other elements into another crystal's structure, with its cell estimated from like compounds, by learned potentials and a fit to DFT's volumes"}, "ground_state": {"method": "r²SCAN+rVV10", "program": "dft", "energy_above_hull_meV_per_atom": 0}, "notes_on_the_results": {"notes": ["By their coarse meshes of k-points, the list's energies can be several meV off.", "The magnetic order is undecided, since the lowest states are too close to rank with confidence. One of them has a net moment of 6.0 μB per formula unit, and the values are for another. Spins are parallel out to 7.68 Å, and opposed in all of the Am–Am pairs at 8.74 Å and in none at 9.32 Å. The spins form alternating (010) layers, 8.4 Å apart.", "This is the lowest state found from nine collinear starts. The list's distances and energies, per Am, are from rougher runs with fewer k-points, on the structure relaxed from parallel spins. With the two compared states relaxed and with the full k-points, this state lies 1.2 meV per Am below parallel spins. The list leaves out further states, from +17.9 up.", "Spin–orbit coupling takes the ground state's density of states at the Fermi level from 0.43 to 0.55 per eV per atom."]}}